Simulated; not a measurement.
{"formula": "SrCa2V2O8", "space_group": "R-3", "property": "spin–orbit splittings at the band edges", "method": {"name": "r²SCAN with spin–orbit coupling", "program": "dft", "known_error": "In our tests on 11 semiconductors with no atom heavier than tellurium, r²SCAN's split-off energies were typically 5% under the measured ones (in Carrier and Wei, arXiv:cond-mat/0403409), while its gaps are usually too narrow, and its spin splittings have had only one test against measurement (Sakano et al., arXiv:1205.3005)."}, "notes": ["The bands, and so the gap, were made self-consistent with spin–orbit coupling, with no atom moved.", "The crystal has an inversion, which with time reversal keeps every level twofold, so no band's spins are split.", "Coordinates of k are in the reciprocal axes of the conventional cell.", "The remaining notes are on the crystal's structure and ground state.", "In our tests on thirteen oxides of pentavalent V, the gap in r²SCAN was from 13% narrower than the measured one to 30% wider, and more often wider."], "values": {"r²SCAN_gap_without_the_coupling_eV": 4.09, "r²SCAN_gap_with_the_coupling_eV": 4.09, "valence_top_at": "near k = (0.24, −0.14, 1.22)", "conduction_bottom_at": "zone-boundary point k = (0.5, 0, 0.5)", "valence_spin_splitting_meV": 0, "valence_spin_splitting_coefficient_α_eV_Å": 0, "conduction_spin_splitting_meV": 0, "conduction_spin_splitting_coefficient_α_eV_Å": 0}, "structure": {"cell": {"a": 5.518, "c": 19.304}, "sites": [["Sr", "3a", 0, 0, 0], ["Ca", "6c", 0, 0, 0.1988], ["V", "6c", 0, 0, 0.4084], ["O", "6c", 0, 0, 0.3213], ["O", "18f", 0.0032, 0.427, 0.2296]], "relaxed_in": "r²SCAN", "starting_structure": "a calculated one, made by putting other elements into a structure from the Materials Project or the Crystallography Open Database and relaxing it with the learned potential PET-OMat"}, "ground_state": {"method": "r²SCAN", "program": "dft", "energy_above_hull_meV_per_atom": 0, "magnetic_order": "none"}, "notes_on_the_results": {"notes": ["Without the coupling, neither edge is a threefold level that lies clear of the other bands, so no split-off energy is given."]}, "run_times": {"this_property": ["r²SCAN+SOC single point with band energies (13 atoms, 4×4×4 k-mesh, with a search for the band edges over many further k-points): 8 s on 16 vCPUs (AMD EPYC)."]}}